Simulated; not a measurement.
{"formula": "YBiCl6", "space_group": "C2", "property": "band gap", "method": {"name": "HSE06, without phonons or spin–orbit coupling, but for the values that name the coupling", "program": "dft", "known_error": "In our tests on 56 compounds of Tl, Pb or Bi, HSE06 without spin–orbit coupling missed the measured gap by 0.5 eV on average, and was usually too wide."}, "notes": ["HSE06's band edges were sought on its k-mesh, at points where the ground state's bands lie at or near their edges, and where its own levels pointed to a narrower gap. So a place that symmetry doesn't fix is usually taken from those bands, and is only rough.", "The change that spin–orbit coupling makes to the gap is from HSE06 made self-consistent with it.", "In our tests on 16 gaps under 4 eV, HSE06 with the coupling was 0.2 eV narrower than measured on average, and it can be 1 eV narrower in an ionic crystal.", "Coordinates of k are in the reciprocal axes of the conventional cell."], "structure": {"cell": {"a": 6.915, "b": 11.945, "c": 6.324, "beta": 111.17}, "sites": [["Y", "2a", 0, 0, 0], ["Bi", "2a", 0, 0.3324, 0], ["Cl", "4c", 0.2269, 0.1621, 0.2563], ["Cl", "4c", 0.2368, 0.9932, 0.7523], ["Cl", "4c", 0.2479, 0.3441, 0.7502]], "relaxed_in": "r²SCAN+rVV10", "starting_structure": "a calculated one from the Open Quantum Materials Database"}, "values": {"band_gap_eV": 5.06, "gap_type": "indirect", "valence_top_at": "near k = (0.23, 0.06, 0.27)", "conduction_bottom_at": "near k = (0.05, 0, 0.25)", "least_direct_gap_eV": 5.09, "least_direct_gap_at": "near k = (0.19, 0.03, 0.26)", "band_gap_with_spin_orbit_eV": 3.84, "least_direct_gap_with_spin_orbit_eV": 3.92}, "ground_state": {"method": "r²SCAN+rVV10", "program": "dft", "energy_above_hull_meV_per_atom": 26, "band_gap_eV": 4.48, "band_gap_with_spin_orbit_eV": 3.3, "magnetic_order": "none"}, "notes_on_the_results": {"notes": ["At their nearest, the two edges' k-points lie 0.17 Å⁻¹ apart.", "The remaining notes are on the crystal's structure and ground state.", "Another structure of this formula, one from our own calculations in space group Amm2, lies 23 meV per atom below the crystal."]}, "run_times": {"this_property": ["HSE06 single point with band energies, 2 runs (8 atoms): 19 s (20 k-points, bands at 5 k-points) and 47 s (3×3×3 k-mesh, bands at 9 k-points) on 16 vCPUs (Intel Xeon).", "HSE06+SOC single point with band energies (8 atoms, 20 k-points, bands at 5 k-points): 3.0 min on 16 vCPUs (Intel Xeon).", "Together these used 65 vCPU-minutes."]}}